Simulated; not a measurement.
{"formula": "Ca8NiZn2", "space_group": "C2/m", "property": "Bader charges", "method": {"name": "r²SCAN, with Bader's analysis of the density", "program": "our DFT code", "known_error": "In our tests on over 100 crystals, our DFT code's and VASP's mean charges of an element differed by 0.01 e in the median, and by about 0.3 e at most, in perchlorates, where our DFT code's match a calculation with all the electrons."}, "notes": ["Sites are numbered by element in the order of the structure's list, and are given only where an element's atoms differ by 0.05 e or more.", "A Bader charge is not an oxidation state: in a salt it's usually smaller, and in an alloy it also counts how the atoms share the space.", "Our own script averages the atoms' charges, and gives any maximum of the density on a bond between two like atoms of a non-metal or metalloid to those atoms.", "The remaining notes are on the crystal's structure and ground state.", "r²SCAN can give a metal moments that are too large, or that the real one lacks, and can choose the wrong order."], "caution": "Some of these results are doubtful; see the notes after them.", "values": {"mean_charges_e": null}, "structure": {"cell": {"a": 22.37, "b": 4.211, "c": 7.837, "beta": 91.87}, "sites": [["Ca", "4i", 0.1031, 0, 0.5225], ["Ca", "4i", 0.1239, 0, 0.0186], ["Ca", "4i", 0.2651, 0, 0.2952], ["Ca", "4i", 0.4936, 0, 0.7705], ["Ni", "2a", 0, 0, 0], ["Zn", "4i", 0.3375, 0, 0.6941]], "relaxed_in": "r²SCAN", "starting_structure": "a calculated one from the Alexandria database"}, "ground_state": {"method": "r²SCAN", "program": "our DFT code", "energy_above_hull_meV_per_atom": 63, "magnetic_order": "ferromagnetic", "kind_of_order_is_decided_in_this_method": false}, "notes_on_the_results": {"notes": ["A run for this analysis departs from the ground state's: a moment differs by 0.28 μB. So one of the two isn't converged, or they are in different states. For that reason its figures, which follow, don't count as the crystal's values.", "Bader charges, in e, as each element's mean: Ca +0.98, Ni −2.59 and Zn −2.51.", "The density has maxima away from the nuclei, whose 0.21 electrons per formula unit belong to no atom.", "Where an element's atoms differ, their charges by site are: Ca1 +0.64, Ca2 +1.11, Ca3 +1.11 and Ca4 +1.06.", "The atoms' regions have mean volumes, in Å³, of: Ca 24.6, Ni 49.7 and Zn 59.0.", "The remaining notes are on the crystal's structure and ground state.", "The magnetic order is undecided, since no order with opposed spins was tried."]}, "run_times": {"this_property": ["Our DFT code, r²SCAN single point with Bader charges, 2 runs (11 atoms, 288 k-points, spin-polarised): 3.0 to 3.1 min each on 16 vCPUs (AMD EPYC)."]}}